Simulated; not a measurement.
{"formula": "Sr2CuSi", "space_group": "Amm2", "property": "plasma frequency and Fermi velocity", "method": {"name": "r²SCAN", "program": "The DFT code and BoltzTraP2 26.3.1", "known_error": "In our tests on 28 metals, its plasma frequencies missed the measured ones by 13% in the median and were mostly too high, most of all in the magnets Fe and FeSn, at 1.7 and 2.6 times the measured."}, "notes": ["BoltzTraP2 interpolated the bands from 172 irreducible k-points. The sums over the Fermi surface are at 300 K, without spin–orbit coupling. The plasma frequency is Drude's, unscreened. All electrons are taken to have one mean free path λ, which isn't calculated. Correlations that make electrons heavier are left out.", "These are the figures of the magnetic order that is given, and can change much with that order."], "caution": "The crystal's structure or ground state is in some doubt; see the notes after the results.", "structure": {"cell": {"a": 4.398, "b": 4.871, "c": 10.52}, "sites": [["Sr", "2a", 0, 0, 0], ["Sr", "2b", 0.5, 0, 0.2924], ["Cu", "2a", 0, 0, 0.6831], ["Si", "2b", 0.5, 0, 0.6024]], "relaxed_in": "r²SCAN", "starting_structure": "a calculated one from the Alexandria database"}, "values": {"plasma_frequency_eV": 2.28, "rms_fermi_velocity_1e5_m_per_s": 3.49, "resistivity_times_mean_free_path_1e-16_ohm_m2": 34.3, "lowest_plasma_frequency_eV": 1.1, "highest_plasma_frequency_eV": 3.18, "resistivity_times_mean_free_path_along_best_axis_1e-16_ohm_m2": 18.5, "resistivity_times_mean_free_path_along_worst_axis_1e-16_ohm_m2": 141}, "ground_state": {"method": "r²SCAN", "program": "dft", "energy_above_hull_meV_per_atom": 54, "magnetic_order": "antiferromagnetic"}, "notes_on_the_results": {"notes": ["The plasma frequency is 3.18 eV along a, 2.07 along b and 1.10 along c, with a root mean square of 2.28. On their own k-mesh, these sums have 0.46 states per eV and atom at the Fermi level.", "The resistivity times λ is 18.5 × 10⁻¹⁶ Ω m² along a, 37.9 along b and 141 along c, with a harmonic mean of 34.3.", "The remaining notes are on the crystal's structure and ground state.", "Another structure of this formula, one from Alexandria in space group R3m, lies 50 meV per atom below the crystal.", "Each spin is spread over several atoms or lies between them. The spin density's absolute value adds up to 0.43 μB per formula unit, and the moments within atomic spheres, without their signs, to 0.03. The state that counts as parallel spins has a net moment of 0.43 μB per formula unit. DFT often gives a metal weak moments that the real one lacks, so this one's may not be real.", "Another opposed order of its spins, which wasn't relaxed, may lie as low, and would have somewhat different moments and bands."]}, "run_times": {"this_property": ["r²SCAN single point with band energies, 3 runs (8 atoms, 1,024 k-points, spin-polarised): from 1.7 min (bands at 75 k-points) to 5.3 min (bands at 320 k-points) on 4 vCPUs (Intel Xeon), summing to 12 min.", "BoltzTraP2, band interpolation and Boltzmann transport, 2 runs (8 atoms, 10 bands): 4 s (75 irreducible k-points) and 5 s (172 irreducible k-points) on 4 vCPUs (AMD EPYC).", "Together these used 47 vCPU-minutes."]}}